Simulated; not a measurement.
{"formula": "Li4Pa3Se8", "space_group": "R-3m", "property": "effective masses", "method": {"name": "r²SCAN+rVV10 without spin–orbit coupling or phonons, as the bare bands' conductivity masses, averaged over each edge's carriers at 300 K", "program": "The DFT code and BoltzTraP2 26.3.1"}, "notes": ["A carrier's mass is the harmonic mean over directions.", "The distance to the next band is the least at one k-point, among the states within 0.1 eV of the edge.", "The masses are averaged over magnetic domains.", "The moments are held in their order, which a real crystal may have lost at 300 K. Another order, even of nearly the same energy, can halve or double a heavy mass.", "Values are capped at 50 mₑ. A heavier mass is only rough, and the interpolation's noise can make it far too light.", "In reality an actinide's 5f bands are much changed by spin–orbit coupling and by correlation, which are left out, so the figures for any edge that is made of them are only a rough guide.", "The remaining notes are on the crystal's structure and ground state.", "Few compounds of Pa have been made, so a missing competing phase is likelier than usual.", "A partly filled 5f shell has several states in r²SCAN, and a calculation can end in one that is up to 0.1 eV per atom above the lowest, with another gap and another ranking of the magnetic orders.", "r²SCAN puts the filled 5f levels of protactinium too high and the empty ones too low, so the real gap may be much wider than r²SCAN's.", "With spin–orbit coupling a gap in r²SCAN+rVV10 is usually too narrow, so it needn't be nearer the real one than the gap without.", "r²SCAN+rVV10 can choose the wrong magnetic order, or give one to a crystal that really has none."], "caution": "Some of these results are doubtful; see the notes after them.", "values": {"electron_mass_mₑ": 40, "electron_masses_by_direction_mₑ": {"in the ab plane": 35, "along c": "over 50"}, "electron_density_of_states_mass_mₑ": 17, "effective_density_of_conduction_states_at_300_K_per_cm3": 1.7e+21, "distance_to_the_next_conduction_band_of_its_spin_eV": 0.01, "hole_mass_mₑ": "over 50", "hole_masses_by_direction_mₑ": {"in the ab plane": "over 50", "along c": "over 50"}, "hole_density_of_states_mass_mₑ": 20, "effective_density_of_valence_states_at_300_K_per_cm3": 2.2e+21, "distance_to_the_next_valence_band_of_its_spin_eV": 0.06}, "structure": {"cell": {"a": 8.251, "c": 20.322}, "sites": [["Li", "3a", 0, 0, 0], ["Li", "3b", 0, 0, 0.5], ["Li", "6c", 0, 0, 0.3675], ["Pa", "9d", 0.5, 0, 0.5], ["Se", "6c", 0, 0, 0.2456], ["Se", "18h", 0.1642, 0.8358, 0.0879]], "relaxed_in": "r²SCAN+rVV10", "starting_structure": "a calculated one from the Alexandria database"}, "ground_state": {"method": "r²SCAN+rVV10", "program": "dft", "energy_above_hull_meV_per_atom": 71, "magnetic_order": "antiferromagnetic", "kind_of_order_is_decided_in_this_method": false}, "notes_on_the_results": {"notes": ["Electrons: 35.4 mₑ in the ab plane and 56 along c, with a harmonic mean of 40.3. Their density-of-states mass, with all bands and valleys, is 16.5 mₑ. At the edge's own wavevector, the next band of its spin lies 0.05 eV higher. Among the states within 0.1 eV of the edge, that vertical distance falls to about 0.01 eV.", "Holes: 470 mₑ in the ab plane and 490 along c, with a harmonic mean of 480. Their density-of-states mass, with all bands and valleys, is 19.9 mₑ. At the edge's own wavevector, the next band of its spin lies 0.08 eV lower. Among the states within 0.1 eV of the edge, that vertical distance falls to about 0.06 eV.", "The gap of these bands, 0.65 eV, is well under HSE06's, 2.07, so their edges may be other states than the real ones, or have other shapes.", "The magnetic cell is twice as large as the crystal's primitive cell. That folds the bands, so the next band can be the same one, brought from another wavevector.", "The remaining notes are on the crystal's structure and ground state.", "The ground state's moments on protactinium are the spins alone, without the orbital moments that spin–orbit coupling brings. The real moments on protactinium, and their order, may be quite different, or they may vanish.", "The magnetic order is undecided, since the lowest states are too close to rank with confidence.", "The gap depends on the order: in r²SCAN+rVV10 and on the same k-points, another state, with a net moment of 1.0 μB per formula unit, has a gap that is 0.09 eV narrower.", "The ground state's band edges weren't searched for again with spin–orbit coupling, so its gap with that may be too wide."], "on_the_method": {"known_error": "We have no test on magnets or on bands as narrow as its electrons' and holes', whose masses depend strongly on the functional, and whose real carriers often hop as small polarons."}}, "run_times": {"this_property": ["r²SCAN+rVV10 single point with band energies, 4 runs (30 atoms, 64 k-points, spin-polarised): from 89 s (bands at 25 k-points) to 15 min (bands at 320 k-points) on 16 vCPUs (Intel Xeon), summing to 34 min.", "BoltzTraP2, band interpolation and Boltzmann transport (30 atoms, 30 bands, 124 irreducible k-points): 6 s on 4 vCPUs (AMD EPYC).", "Together these used 9.0 vCPU-hours."]}}